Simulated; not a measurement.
{"material": "amorphous La₃₁Ge₂₇Ti₂₇Ta₁₅ oxide", "nominal_atomic_percent": {"Ge": 9.25, "La": 10.62, "O": 65.75, "Ta": 5.14, "Ti": 9.25}, "how_its_cells_were_made": "The learned potential PET-MAD-S 1.6 cooled 6 melts of about 99 atoms (starting temperature 3500 to 4200 K) at 77 to 91 K/ps, with its pressure corrected to DFT's, to 45% of their starting temperature, and then to 300 K in a few ps. VASP, in r²SCAN+rVV10 without spin, then relaxed each glass's atoms and volume at 0 K. Springs kept the hot anions from pairing. So fast a quench leaves more disorder than a real glass has, and the composition may really crystallise or unmix.", "cell": "Number 4 of 6. One cell's values scatter about the glass's.", "atoms_in_the_cell": {"Ge": 10, "La": 10, "O": 65, "Ta": 4, "Ti": 10}, "structure": {"method": "A learned potential's quench, last relaxed in r²SCAN+rVV10 by our DFT code.", "cubic_cell_side_angstrom": 10.939, "positions_angstrom": {"Ge": [[1.0, 7.45, 0.42], [1.88, 4.5, 0.92], [3.97, 0.81, 8.86], [8.45, 2.73, 3.42], [10.7, 2.74, 0.84], [4.66, 9.62, 1.23], [8.56, 7.27, 5.61], [3.19, 3.77, 3.67], [8.53, 0.67, 5.97], [6.26, 3.23, 6.04]], "La": [[5.09, 2.14, 1.39], [6.84, 10.02, 3.46], [10.52, 5.13, 9.43], [9.2, 8.86, 8.72], [1.24, 0.42, 7.17], [10.48, 5.73, 3.44], [6.48, 5.76, 3.61], [7.93, 2.18, 8.87], [6.34, 5.72, 8.39], [3.5, 8.37, 8.61]], "O": [[1.66, 5.9, 10.71], [3.05, 2.15, 8.23], [6.52, 3.6, 7.75], [6.12, 10.75, 1.09], [9.82, 3.32, 4.57], [8.47, 0.93, 4.21], [3.38, 10.86, 1.48], [8.83, 10.02, 2.2], [2.76, 0.27, 5.28], [1.31, 2.53, 6.08], [6.24, 5.47, 1.19], [5.36, 8.6, 2.43], [8.5, 5.72, 4.89], [7.11, 1.53, 6.57], [5.74, 5.06, 5.82], [8.06, 0.0, 9.59], [7.13, 3.38, 4.52], [10.12, 7.95, 5.34], [8.74, 7.25, 2.36], [3.98, 4.79, 7.63], [9.43, 3.81, 7.73], [10.92, 10.44, 9.1], [8.16, 5.39, 10.14], [4.15, 6.62, 4.28], [2.57, 6.77, 6.98], [9.3, 3.12, 10.74], [4.82, 3.88, 3.11], [1.84, 8.64, 10.41], [7.8, 8.69, 10.83], [2.88, 9.19, 3.43], [1.5, 7.06, 4.55], [4.7, 2.35, 5.93], [3.55, 6.95, 1.52], [4.76, 0.5, 3.75], [9.91, 2.01, 2.32], [1.36, 3.03, 0.03], [1.32, 9.06, 6.96], [2.7, 2.15, 3.09], [7.91, 7.36, 7.27], [10.89, 9.54, 0.98], [10.25, 7.37, 10.77], [5.81, 10.12, 5.68], [7.13, 8.06, 4.9], [2.98, 4.41, 5.31], [3.65, 4.23, 0.55], [6.48, 3.24, 10.62], [1.02, 7.32, 2.14], [4.74, 9.21, 10.49], [0.14, 0.94, 0.54], [8.51, 4.44, 2.46], [1.14, 4.19, 7.92], [9.94, 1.37, 6.75], [4.68, 6.52, 9.8], [2.54, 0.06, 9.62], [6.41, 9.2, 8.5], [5.11, 7.47, 6.92], [5.45, 0.92, 9.7], [0.13, 5.34, 5.82], [7.29, 2.41, 2.02], [8.36, 9.96, 6.56], [4.0, 10.67, 7.46], [10.93, 4.52, 1.34], [0.77, 0.02, 3.32], [10.68, 7.01, 7.96], [2.09, 4.8, 2.73]], "Ta": [[2.67, 0.17, 3.36], [10.64, 3.57, 6.28], [7.71, 4.25, 0.65], [0.81, 7.33, 6.39]], "Ti": [[10.35, 0.09, 2.12], [1.01, 10.44, 10.51], [4.05, 5.96, 6.02], [2.73, 7.41, 3.25], [4.52, 5.87, 0.52], [9.14, 8.41, 1.14], [6.6, 10.11, 10.21], [4.56, 0.55, 5.64], [2.68, 3.63, 7.18], [6.46, 8.78, 6.72]]}}, "density": {"method": "The volume that VASP's r²SCAN+rVV10 gave after the learned potential's quench.", "known_error": "It was 4% from the measured density (root mean square) in 45 oxide glasses and dense films.", "g_per_cm3": 5.53}, "thermal_conductivity": {"method": "Calculated by the harmonic theory of Allen and Feldman, in r²SCAN+rVV10 without spin, by our plane-wave PAW DFT code. That relaxed the cell's atoms again at its volume, to 0.003 eV/Å, and found its force constants by perturbation theory, at 500 eV and Γ. They were interpolated to 4×4×4 wavevectors, with the long-ranged forces of the Born charges. A mode's diffusivity sums its couplings to the others by the heat flux, and we gave that sum's delta function a Gaussian's standard deviation of 1.1 meV, which is four spacings of the lower half of the modes. The modes have Bose–Einstein statistics, and the structure is frozen at every temperature. Anharmonicity, the long free paths of sound waves, any electrons' heat and a film's interfaces are left out.", "known_error": "It usually reads low, and it failed its check on films. For about 55 bulk oxide glasses at room temperature, it gave a median 0.8 of the measured value, and 0.65 to 1.1 for eight in ten. About a quarter of those were measured as diffusivities, which we multiplied by our own heat capacities. For 19 oxide and nitride films the median was 0.8 too, but that range was 0.5 to 1.6, and it predicted the changes between one laboratory's films no better than assuming none. In–Zn and In–Ga–Zn oxides read 0.45 to 0.75, and no oxide of Hf or Zr could be checked. Other temperatures are nearly unchecked, and the cold values can be much lower still, as Si₃N₄'s was at 100 K.", "at_300_k_w_per_m_k": 0.773, "along_x_y_and_z_at_300_k_w_per_m_k": [0.796, 0.795, 0.729], "by_temperature_w_per_m_k": {"100 K": 0.397, "150 K": 0.542, "200 K": 0.645, "250 K": 0.72, "300 K": 0.773, "400 K": 0.842, "500 K": 0.881, "600 K": 0.905}}, "dielectric_response": {"method": "Perturbation theory in r²SCAN+rVV10 by our DFT code, on a shifted 2×2×2 mesh, with the ions' part from the harmonic modes at Γ. One soft mode can dominate that part in a cell.", "known_error": "These weren't themselves checked against measurements. In 356 oxide cells both constants were a median 2% above those of a method in VASP, whose static constant erred by about 25% against measured oxides. That one was 1.6 to 1.8 times too high for five of nine films with much La or Zr, and only 0.4 to 0.6 of the four highest measured constants, those of Nb₂O₅, SrTa₂O₆, LaLuO₃ and a bismuth borate.", "electronic_dielectric_constant": 4.25, "static_dielectric_constant": 20.0, "mean_born_charges_e": {"Ge": 3.73, "La": 4.35, "O": -2.36, "Ta": 6.09, "Ti": 4.82}}, "run_times": ["r²SCAN+rVV10 relaxation, perturbation theory with a field and Allen–Feldman sums in our DFT code (99 atoms): 698 s on 16 vCPUs (AMD EPYC)."]}